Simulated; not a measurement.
{"material": "amorphous SiO₂/largely crystalline HfO₂ with an oxide layer of 75% Ti and 25% Dy", "family": "dipole layers between amorphous silica and largely crystalline hafnia", "design": {"dopant": "Dy", "codopant": "Ti", "share": 75}, "added_cations_1e14_per_cm2": {"Dy": 1.81, "Ti": 5.44}, "method": "Learned potentials made this structure. NEP89 quenched the two films, and PET-MAD relaxed them, and then, with every mass set to 25 u, melted the middle of the stack at 5000 K, held it at 3200 K for 4.5 ps, cooled it to 1400 K in 9 ps and then to 100 K, and relaxed it. r²SCAN in our DFT code at 500 eV (PAW, Γ point, dipole correction) then relaxed it for up to 12 steps, towards 0.12 eV/Å. Atoms tagged 0 stayed where the potentials put them, and those tagged 2 moved as one body. The undoped stacks' and crystalline oxides' values were calculated beforehand in our DFT code, with the same PAW files. A threshold shift is the vacuum step of a blank, which is the same stack with a layer of HfO₂, less this stack's. The learned potential is poor for open 4f shells, so it melted Y in place of Dy, and only the DFT relaxation tells the two apart. There Dy is trivalent, with its 4f electrons held in the core, so their levels are left out of the gap.", "check_against_measurements": "This method missed its check: for six elements, differences between mean shifts were 0.32 V off, where 0.25 was allowed and predicting no change gives 0.44. That supports a large change's direction, and not its size. The other quantities are unchecked. Measured with Dy alone, in other stacks: about −0.25 V from a 1 nm cap, of which an unknown share reached the interface (Van Elshocht et al., Journal of Vacuum Science and Technology B 27, 209, 2009). Measured with Ti alone, in other stacks: about +0.25 V for 1 nm of its oxide (Maeng et al., Applied Physics Letters 96, 082905, 2010).", "limits": "There is no silicon channel, gate metal or fixed charge, and the layer was put at the interface by hand. The potentials have no explicit long-range electrostatics. PET-MAD's energies favour large dipoles more than r²SCAN's do, so it probably exaggerates differences between layers. The slab's free faces can set its gap. The melt's height is fixed by an assumed volume for each oxide, which the added thickness mostly repeats.", "note": "This is one small glass. Its step scatters from glass to glass by 0.6 to 1.2 V, depending on the layer, so only the mean of many is a prediction. A state's shares are as our DFT code divides it among the atoms, and another division would give other shares.", "caution": "Some of these results are doubtful; see the notes after them.", "zero_of_the_shifts": "The blank only adds HfO₂ to HfO₂, which should shift nothing, yet its vacuum step lies 0.26 ± 0.05 V from that of the stack with no layer, for an unknown cause. So the zero of these shifts is unsure by about that much, and those from the blank were mostly more negative than the measured ones. This layer's mean shift is negative from the blank and positive from the stack with no layer, so the calculation doesn't show which way it moves a threshold.", "threshold_shift_of_all_cells_V": {"mean": -0.011, "standard_error": 0.064, "cells": 127, "mean_from_the_stack_with_no_layer": 0.257}, "r2SCAN": {"vacuum_step_hafnia_less_silica_eV": -2.349, "slab_gap_eV": 3.081, "highest_filled_state_shares": {"Si": 0.03, "O": 0.96, "Hf": 0.0, "Ti": 0.01, "Dy": 0.01}, "lowest_empty_state_shares": {"Si": 0.01, "O": 0.18, "Hf": 0.0, "Ti": 0.8, "Dy": 0.01}, "threshold_shift_V": 0.733, "largest_force_left_eV_per_angstrom": 0.097, "dopants": {"Dy": {"effective_coordination_number": 5.4, "oxygen_bond_angstrom": 2.28, "share_of_its_oxygens_on_Si": 0.5, "share_of_its_oxygens_on_Hf": 0.4}, "Ti": {"effective_coordination_number": 4.17, "oxygen_bond_angstrom": 1.85, "share_of_its_oxygens_on_Si": 0.43, "share_of_its_oxygens_on_Hf": 0.39}}, "Si_O_Si_bridges": 41, "oxygens_on_one_Si": 14, "O_O_bonds": 0}, "structure_from_the_learned_potentials": {"cell_angstrom": [10.5, 10.5, 29.0], "elements": "Si O Si O O O O O O Si O O O O Si Si O Si O Si O O O O Si O Si Si O O Si O O Si Si Si O O O Si O Si O O O Si Si Si Si O O O O O O O O O O O Si Si O O Si O O Si O O O O Hf O O O O O O O O O O O Hf Hf Hf O Hf O O O O O Hf Hf O O Hf O Hf O O O Hf O O O O Hf Hf O O Hf O O O O Hf Hf O O Hf Hf O O Hf O O Hf O O O Hf Hf O O O Hf O Hf O Hf O O O O Ti Dy O Dy O Ti O O Ti O Ti O O O Ti O O O O Ti", "tags": "11101010110010101110000110000110000010011010110111100110111000100001110011112122211211121222111221212222121122212221211121121112211112211221222211111111111111111111111", "positions_angstrom": [[6.743, 9.027, 10.903], [10.397, 0.779, 10.282], [2.51, 7.371, 13.189], [9.895, 1.526, 6.206], [3.736, 4.146, 12.746], [2.95, 8.216, 5.484], [1.374, 0.438, 12.615], [3.954, 6.67, 8.908], [6.94, 0.601, 14.633], [9.431, 2.779, 13.929], [7.539, 0.433, 5.437], [5.524, 9.154, 5.409], [1.709, 7.337, 11.782], [8.316, 4.594, 7.849], [5.185, 7.666, 16.194], [4.426, 3.384, 8.731], [4.728, 1.744, 12.83], [6.978, 5.314, 8.517], [1.563, 2.363, 10.732], [0.412, 2.685, 6.749], [1.203, 8.597, 7.395], [1.874, 0.763, 8.373], [1.94, 2.366, 6.332], [6.328, 6.726, 7.929], [8.292, 6.378, 11.194], [10.326, 4.081, 6.184], [7.068, 9.426, 5.879], [8.041, 10.284, 8.478], [0.317, 2.795, 8.378], [5.635, 8.36, 9.916], [0.559, 1.416, 11.67], [9.375, 7.399, 7.429], [2.1, 6.208, 6.978], [9.219, 7.242, 5.812], [4.06, 9.236, 6.138], [2.875, 1.327, 7.183], [9.911, 2.175, 12.522], [3.12, 4.274, 8.403], [8.546, 5.795, 5.486], [6.953, 4.414, 12.964], [6.156, 3.734, 11.77], [1.636, 7.568, 6.205], [7.92, 7.927, 11.199], [5.764, 4.244, 8.378], [7.497, 5.617, 10.015], [4.66, 3.034, 11.882], [8.265, 1.59, 6.314], [5.125, 7.717, 8.546], [0.707, 6.889, 10.584], [4.335, 2.921, 10.294], [6.049, 9.526, 12.233], [0.289, 7.352, 5.279], [3.415, 0.221, 6.139], [9.9, 6.143, 11.185], [4.073, 6.886, 13.236], [9.588, 9.929, 8.143], [7.81, 5.691, 12.584], [7.523, 10.156, 9.987], [6.586, 7.464, 15.389], [7.849, 1.303, 7.893], [10.303, 8.498, 8.192], [2.657, 5.803, 8.452], [1.495, 5.929, 9.563], [7.112, 9.356, 7.511], [8.732, 4.411, 6.305], [4.313, 8.902, 7.689], [8.168, 8.371, 5.277], [0.934, 1.672, 9.361], [8.265, 9.466, 16.533], [0.122, 8.134, 9.731], [4.19, 2.051, 7.829], [7.878, 3.098, 5.813], [8.06, 9.97, 18.442], [9.79, 9.825, 13.9], [0.705, 6.223, 19.833], [7.873, 3.285, 13.717], [0.791, 4.258, 23.722], [7.688, 3.146, 19.734], [4.292, 4.259, 23.722], [0.792, 9.508, 23.722], [9.544, 1.849, 21.713], [2.731, 5.802, 18.221], [0.592, 5.444, 16.593], [7.792, 9.507, 23.721], [0.84, 10.141, 18.025], [4.232, 4.604, 17.626], [5.962, 7.106, 19.59], [4.293, 9.507, 23.722], [2.738, 7.231, 19.647], [6.043, 9.825, 21.902], [6.04, 1.852, 21.713], [9.543, 9.824, 21.901], [5.906, 5.568, 18.231], [2.337, 8.768, 18.4], [0.976, 4.646, 18.361], [2.541, 8.357, 23.293], [4.289, 7.067, 23.66], [10.386, 4.015, 14.274], [9.543, 3.108, 23.295], [4.589, 1.245, 15.786], [4.293, 5.692, 22.192], [7.794, 4.258, 23.723], [7.795, 7.066, 23.663], [4.294, 1.818, 23.669], [9.294, 7.203, 19.585], [2.542, 4.576, 21.904], [4.388, 8.503, 19.811], [9.439, 6.784, 14.808], [9.543, 4.572, 21.9], [6.043, 3.107, 23.296], [9.543, 8.356, 23.293], [9.296, 1.76, 15.178], [0.792, 7.066, 23.666], [4.294, 0.445, 22.196], [2.536, 7.103, 21.708], [9.574, 0.906, 18.11], [0.793, 1.817, 23.668], [4.24, 0.697, 19.977], [7.68, 4.539, 18.208], [4.307, 9.755, 18.174], [2.544, 1.855, 21.714], [6.118, 0.283, 18.22], [9.578, 2.218, 19.636], [2.542, 3.109, 23.297], [2.738, 0.773, 17.792], [4.292, 5.992, 20.162], [2.615, 2.037, 19.544], [6.044, 4.575, 21.904], [6.043, 7.1, 21.71], [6.023, 1.948, 19.466], [5.586, 8.049, 17.762], [0.948, 3.255, 19.899], [7.874, 0.722, 20.087], [7.794, 0.442, 22.195], [0.792, 5.694, 22.192], [0.944, 0.698, 19.95], [7.762, 5.843, 20.057], [7.792, 1.816, 23.664], [0.794, 0.444, 22.196], [2.331, 8.812, 13.894], [7.795, 5.691, 22.193], [9.546, 7.1, 21.71], [6.042, 8.357, 23.292], [2.544, 9.828, 21.905], [8.644, 6.527, 17.77], [7.595, 8.412, 19.662], [1.939, 1.326, 15.0], [4.062, 5.246, 14.151], [6.248, 2.682, 15.402], [7.708, 4.816, 16.129], [4.987, 10.347, 13.874], [9.611, 3.83, 18.272], [8.607, 0.018, 15.084], [1.969, 6.112, 14.133], [9.968, 8.892, 18.827], [0.336, 5.63, 14.888], [3.977, 3.762, 15.752], [1.077, 10.154, 14.295], [5.869, 4.719, 14.148], [0.676, 9.888, 16.124], [2.352, 3.258, 17.698], [8.079, 6.577, 15.965], [4.369, 6.253, 16.058], [6.287, 3.042, 17.582], [4.416, 9.08, 15.949], [4.348, 3.203, 19.287], [3.029, 2.005, 16.152]]}, "structure_after_r2SCAN": {"cell_angstrom": [10.5, 10.5, 29.0], "elements": "Si O Si O O O O O O Si O O O O Si Si O Si O Si O O O O Si O Si Si O O Si O O Si Si Si O O O Si O Si O O O Si Si Si Si O O O O O O O O O O O Si Si O O Si O O Si O O O O Hf O O O O O O O O O O O Hf Hf Hf O Hf O O O O O Hf Hf O O Hf O Hf O O O Hf O O O O Hf Hf O O Hf O O O O Hf Hf O O Hf Hf O O Hf O O Hf O O O Hf Hf O O O Hf O Hf O Hf O O O O Ti Dy O Dy O Ti O O Ti O Ti O O O Ti O O O O Ti", "tags": "11101010110010101110000110000110000010011010110111100110111000100001110011112122211211121222111221212222121122212221211121121112211112211221222211111111111111111111111", "positions_angstrom": [[6.747, 9.022, 10.873], [10.4, 0.728, 10.225], [2.528, 7.341, 13.123], [9.895, 1.526, 6.206], [3.73, 4.173, 12.626], [2.95, 8.216, 5.484], [1.401, 0.349, 12.511], [3.954, 6.67, 8.908], [6.879, 0.556, 14.534], [9.384, 2.712, 13.825], [7.539, 0.433, 5.437], [5.524, 9.154, 5.409], [1.733, 7.344, 11.725], [8.316, 4.594, 7.849], [5.231, 7.631, 16.027], [4.426, 3.384, 8.731], [4.844, 1.854, 12.89], [6.977, 5.318, 8.505], [1.533, 2.34, 10.726], [0.412, 2.685, 6.749], [1.203, 8.597, 7.395], [1.874, 0.763, 8.373], [1.94, 2.366, 6.332], [6.32, 6.715, 7.89], [8.305, 6.402, 11.179], [10.326, 4.081, 6.184], [7.068, 9.426, 5.879], [8.041, 10.284, 8.478], [0.317, 2.795, 8.378], [5.663, 8.329, 9.89], [0.547, 1.341, 11.612], [9.375, 7.399, 7.429], [2.1, 6.208, 6.978], [9.219, 7.242, 5.812], [4.06, 9.236, 6.138], [2.875, 1.327, 7.183], [9.864, 2.031, 12.463], [3.12, 4.274, 8.403], [8.546, 5.795, 5.486], [6.959, 4.411, 12.87], [6.16, 3.806, 11.637], [1.636, 7.568, 6.205], [7.924, 7.947, 11.232], [5.764, 4.244, 8.378], [7.514, 5.664, 9.99], [4.694, 3.066, 11.833], [8.265, 1.59, 6.314], [5.126, 7.706, 8.522], [0.706, 6.886, 10.555], [4.324, 2.859, 10.274], [6.006, 9.538, 12.174], [0.289, 7.352, 5.279], [3.415, 0.221, 6.139], [9.909, 6.155, 11.191], [4.099, 6.902, 13.17], [9.588, 9.929, 8.143], [7.827, 5.696, 12.564], [7.527, 10.158, 9.988], [6.617, 7.423, 15.21], [7.849, 1.303, 7.893], [10.303, 8.498, 8.192], [2.657, 5.803, 8.452], [1.482, 5.916, 9.547], [7.112, 9.356, 7.511], [8.732, 4.411, 6.305], [4.313, 8.902, 7.689], [8.168, 8.371, 5.277], [0.928, 1.663, 9.339], [8.242, 9.422, 16.387], [0.113, 8.137, 9.73], [4.19, 2.051, 7.829], [7.878, 3.098, 5.813], [8.059, 9.935, 18.286], [9.749, 9.789, 13.76], [0.714, 6.193, 19.659], [7.84, 3.229, 13.577], [0.797, 4.243, 23.537], [7.677, 3.124, 19.548], [4.298, 4.244, 23.537], [0.798, 9.492, 23.537], [9.55, 1.834, 21.528], [2.739, 5.772, 18.044], [0.59, 5.353, 16.416], [7.798, 9.491, 23.536], [0.839, 10.108, 17.88], [4.247, 4.573, 17.462], [5.975, 7.076, 19.408], [4.3, 9.492, 23.537], [2.743, 7.203, 19.46], [6.049, 9.809, 21.717], [6.047, 1.836, 21.528], [9.55, 9.809, 21.716], [5.921, 5.53, 18.068], [2.34, 8.74, 18.223], [0.988, 4.612, 18.202], [2.548, 8.342, 23.108], [4.295, 7.052, 23.475], [10.362, 3.946, 14.103], [9.549, 3.092, 23.11], [4.554, 1.191, 15.726], [4.299, 5.677, 22.007], [7.801, 4.243, 23.538], [7.801, 7.05, 23.478], [4.3, 1.802, 23.484], [9.3, 7.169, 19.402], [2.548, 4.561, 21.719], [4.4, 8.474, 19.606], [9.522, 6.776, 14.652], [9.549, 4.556, 21.715], [6.049, 3.092, 23.111], [9.549, 8.341, 23.108], [9.237, 1.718, 15.092], [0.799, 7.05, 23.481], [4.3, 0.43, 22.012], [2.543, 7.088, 21.524], [9.568, 0.875, 17.949], [0.799, 1.801, 23.483], [4.242, 0.674, 19.807], [7.692, 4.505, 18.014], [4.313, 9.726, 17.975], [2.55, 1.839, 21.529], [6.121, 0.253, 18.056], [9.574, 2.194, 19.455], [2.549, 3.094, 23.112], [2.712, 0.743, 17.642], [4.299, 5.971, 19.978], [2.622, 2.008, 19.376], [6.05, 4.56, 21.719], [6.05, 7.085, 21.525], [6.025, 1.928, 19.277], [5.628, 8.025, 17.585], [0.957, 3.226, 19.733], [7.876, 0.705, 19.912], [7.8, 0.427, 22.01], [0.798, 5.679, 22.008], [0.938, 0.671, 19.789], [7.777, 5.81, 19.873], [7.799, 1.8, 23.479], [0.8, 0.429, 22.011], [2.31, 8.753, 13.87], [7.801, 5.676, 22.008], [9.552, 7.085, 21.526], [6.049, 8.342, 23.107], [2.55, 9.813, 21.72], [8.657, 6.5, 17.587], [7.612, 8.374, 19.5], [1.922, 1.281, 14.856], [4.071, 5.234, 14.045], [6.174, 2.628, 15.206], [7.757, 4.787, 15.933], [4.925, 10.332, 13.777], [9.62, 3.801, 18.116], [8.556, -0.028, 14.94], [2.012, 6.044, 14.024], [9.971, 8.858, 18.664], [0.348, 5.556, 14.711], [3.96, 3.727, 15.583], [1.035, 10.094, 14.179], [5.867, 4.687, 14.048], [0.615, 9.872, 15.992], [2.363, 3.231, 17.541], [8.126, 6.538, 15.775], [4.404, 6.223, 15.928], [6.279, 3.023, 17.391], [4.441, 9.034, 15.782], [4.35, 3.18, 19.132], [2.997, 1.978, 16.009]]}, "notes_on_the_results": {"known_limit": "Where our DFT code holds a lanthanide's 4f shell in the core, it uses pslibrary's PAW files with an added f projector. That projector was set by agreement with VASP, so a repeat in VASP isn't wholly independent. "}, "run_times": ["melt and quench of 2 cells with the learned potential PET-MAD, 64 runs (167 atoms): 2,048 to 5,146 s each on 4 vCPUs (AMD EPYC, Intel Xeon).", "r²SCAN relaxation in our DFT code, 127 runs (167 atoms): 100 to 1,174 s each on 16 vCPUs (AMD EPYC, Intel Xeon).", "HSE06 single point in our DFT code, 4 runs (167 atoms): 507 to 1,115 s each on 16 vCPUs (AMD EPYC, Intel Xeon)."]}